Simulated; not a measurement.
{"material": "amorphous SiO₂/largely crystalline HfO₂ with an oxide layer of 75% Al and 25% Ga", "family": "dipole layers between amorphous silica and largely crystalline hafnia", "design": {"dopant": "Ga", "codopant": "Al", "share": 75}, "added_cations_1e14_per_cm2": {"Al": 5.44, "Ga": 1.81}, "method": "Learned potentials made this structure. NEP89 quenched the two films, and PET-MAD relaxed them, and then, with every mass set to 25 u, melted the middle of the stack at 5000 K, held it at 3200 K for 4.5 ps, cooled it to 1400 K in 9 ps and then to 100 K, and relaxed it. r²SCAN at 500 eV (PAW, Γ point, dipole correction) then relaxed it for up to 12 steps, towards 0.12 eV/Å. Atoms tagged 0 stayed where the potentials put them, and those tagged 2 moved as one body. The undoped stacks' and crystalline oxides' values were calculated beforehand in the DFT code, with the same PAW files. A threshold shift is the vacuum step of a blank, which is the same stack with a layer of HfO₂, less this stack's.", "check_against_measurements": "This method missed its check: for six elements, differences between mean shifts were 0.32 V off, where 0.25 was allowed and predicting no change gives 0.44. That supports a large change's direction, and not its size. The other quantities are unchecked. Measured with Al alone, in other stacks: +40 mV for each 10¹⁴/cm² (Suarez-Segovia et al., IEEE Electron Device Letters), and +0.12 V for 0.56 nm of its oxide (Zheng et al., IEEE Transactions on Electron Devices, 2022). No measured shift was compared for Ga.", "limits": "There is no silicon channel, gate metal or fixed charge, and the layer was put at the interface by hand. The potentials have no explicit long-range electrostatics. PET-MAD's energies favour large dipoles more than r²SCAN's do, so it probably exaggerates differences between layers. The slab's free faces can set its gap. The melt's height is fixed by an assumed volume for each oxide, which the added thickness mostly repeats.", "note": "This is one small glass. Its step scatters from glass to glass by 0.6 to 1.2 V, depending on the layer, so only the mean of many is a prediction. A state's shares are as the DFT code divides it among the atoms, and another division would give other shares.", "zero_of_the_shifts": "The blank only adds HfO₂ to HfO₂, which should shift nothing, yet its vacuum step lies 0.26 ± 0.05 V from that of the stack with no layer, for an unknown cause. So the zero of these shifts is unsure by about that much, and those from the blank were mostly more negative than the measured ones.", "threshold_shift_of_all_cells_V": {"mean": 0.193, "standard_error": 0.076, "cells": 128, "mean_from_the_stack_with_no_layer": 0.458}, "r2SCAN": {"vacuum_step_hafnia_less_silica_eV": -1.713, "slab_gap_eV": 3.44, "highest_filled_state_shares": {"O": 0.95, "Si": 0.02, "Hf": 0.02, "Al": 0.01, "Ga": 0.0}, "lowest_empty_state_shares": {"O": 0.39, "Si": 0.0, "Hf": 0.61, "Al": 0.0, "Ga": 0.0}, "threshold_shift_V": 0.017, "largest_force_left_eV_per_angstrom": 0.068, "dopants": {"Al": {"effective_coordination_number": 4.07, "oxygen_bond_angstrom": 1.775, "share_of_its_oxygens_on_Si": 0.32, "share_of_its_oxygens_on_Hf": 0.68}, "Ga": {"effective_coordination_number": 3.9, "oxygen_bond_angstrom": 1.848, "share_of_its_oxygens_on_Si": 0.14, "share_of_its_oxygens_on_Hf": 0.86}}, "Si_O_Si_bridges": 42, "oxygens_on_one_Si": 12, "O_O_bonds": 0}, "structure_from_the_learned_potentials": {"cell_angstrom": [10.5, 10.5, 28.0], "elements": "O O O O O Si Si O O O O O O O Si O O Si O O O Si Si Si Si O O Si O O O Si O Si O O O O O O O Si O O O Si O Si O O Si Si O O Si O Si O O Si Si O O O Si O Si O O Si O Si O O O O Hf Hf O Hf Hf O O O O O O O O Hf O O Hf Hf O Hf O Hf Hf O O O Hf O Hf Hf O Hf O Hf O O O O Hf O Hf Hf O Hf O Hf O Hf O O O O O O O O O O O O O O O Hf Hf Hf O O O O O Al Ga O O Al Al O Ga Al O O O O Al Al O O", "tags": "00010000110000011110000101110100111110010010011010111110110100111001111021121221221111122221212221111121122211212212122211121112221211222121211211111111111111111111", "positions_angstrom": [[8.595, 2.858, 5.006], [7.49, 2.323, 7.316], [4.572, 2.184, 7.6], [7.889, 1.881, 11.424], [8.938, 7.068, 8.257], [7.246, 3.088, 5.907], [4.482, 1.883, 6.011], [7.182, 4.684, 6.189], [10.008, 3.646, 11.258], [2.489, 10.025, 10.254], [0.291, 10.341, 7.67], [3.583, 8.041, 5.554], [9.866, 8.601, 5.964], [5.073, 6.066, 6.118], [10.054, 2.414, 5.608], [0.455, 5.916, 11.982], [9.038, 9.993, 15.321], [4.332, 1.97, 9.158], [2.769, 2.035, 9.642], [5.875, 2.416, 5.327], [7.478, 7.368, 6.155], [3.532, 6.531, 6.158], [8.811, 2.454, 8.238], [4.456, 3.154, 15.669], [6.568, 6.095, 6.692], [8.36, 3.526, 9.383], [4.625, 8.517, 9.982], [3.201, 2.84, 12.929], [2.935, 6.519, 7.678], [3.422, 4.974, 9.74], [10.207, 0.818, 5.27], [3.209, 9.513, 6.141], [4.135, 3.952, 12.194], [9.649, 8.942, 11.7], [0.771, 1.251, 11.337], [3.266, 1.417, 12.113], [9.058, 1.146, 9.128], [2.65, 5.409, 5.344], [6.499, 6.269, 8.313], [5.754, 5.55, 10.895], [4.184, 0.282, 5.766], [2.167, 3.931, 5.885], [0.865, 5.41, 9.392], [8.343, 9.506, 7.783], [10.048, 2.59, 7.218], [7.784, 6.638, 9.265], [6.886, 0.736, 13.611], [9.527, 10.202, 8.68], [8.791, 5.809, 10.312], [0.786, 3.398, 5.182], [4.631, 4.43, 10.714], [2.27, 1.027, 10.861], [9.787, 9.287, 10.046], [5.721, 7.934, 12.403], [10.383, 5.262, 10.685], [2.064, 4.099, 7.519], [3.717, 9.657, 9.256], [4.748, 0.41, 9.285], [1.741, 9.798, 5.546], [8.336, 3.345, 11.028], [8.673, 8.107, 6.988], [3.147, 9.31, 7.744], [0.48, 8.584, 12.558], [3.777, 4.606, 16.225], [5.915, 8.66, 10.956], [3.262, 2.797, 5.48], [2.335, 5.307, 8.59], [7.077, 7.712, 10.252], [8.95, 10.264, 12.327], [7.52, 0.496, 12.173], [8.676, 7.686, 12.125], [0.245, 10.005, 6.08], [3.943, 2.827, 22.928], [4.735, 6.202, 18.901], [8.761, 3.827, 15.004], [1.501, 2.826, 22.988], [8.097, 4.242, 19.033], [2.65, 4.575, 22.563], [9.15, 8.075, 20.974], [8.797, 7.94, 15.754], [0.062, 6.325, 21.464], [9.191, 9.83, 22.924], [7.499, 6.252, 19.358], [2.423, 3.701, 18.749], [1.803, 6.745, 14.495], [1.672, 10.213, 15.018], [9.121, 7.934, 17.848], [9.19, 2.83, 22.926], [6.749, 2.827, 22.981], [2.649, 1.075, 22.562], [6.43, 1.078, 21.163], [4.562, 2.398, 17.118], [7.896, 4.577, 22.555], [0.751, 4.622, 18.302], [1.501, 9.824, 22.987], [0.064, 2.827, 21.458], [9.153, 1.084, 20.97], [7.217, 4.802, 15.461], [6.105, 1.107, 18.289], [6.524, 0.558, 16.511], [10.204, 1.405, 16.764], [6.537, 10.122, 11.188], [2.65, 8.074, 22.564], [7.794, 10.306, 18.906], [7.89, 8.345, 19.255], [5.312, 6.328, 21.454], [6.426, 4.578, 21.164], [7.897, 8.076, 22.556], [1.722, 6.237, 17.38], [4.254, 4.097, 18.432], [3.902, 1.078, 20.976], [7.801, 2.275, 18.546], [6.75, 6.328, 22.98], [3.943, 9.83, 22.934], [2.368, 8.513, 15.553], [3.901, 8.081, 20.977], [0.663, 7.992, 18.23], [7.899, 1.078, 22.554], [1.178, 1.076, 21.172], [0.065, 9.825, 21.457], [5.064, 10.025, 19.317], [4.276, 8.275, 18.832], [10.263, 2.881, 19.331], [5.312, 2.827, 21.455], [6.501, 6.123, 14.001], [0.41, 8.325, 16.31], [6.44, 4.565, 17.614], [1.176, 4.578, 21.177], [1.503, 6.325, 22.994], [3.946, 6.328, 22.93], [5.369, 2.789, 19.414], [6.751, 9.828, 22.982], [3.57, 2.536, 14.486], [2.7, 8.673, 17.701], [9.148, 4.583, 20.971], [3.899, 4.581, 20.974], [9.191, 6.326, 22.935], [9.292, 4.668, 17.65], [1.178, 8.072, 21.175], [9.492, 1.076, 18.699], [5.312, 9.828, 21.458], [7.231, 6.249, 12.108], [4.238, 8.097, 15.063], [6.428, 8.078, 21.165], [0.054, 9.794, 19.239], [5.895, 3.445, 15.069], [5.195, 3.063, 9.977], [6.399, 6.331, 17.94], [10.17, 2.966, 15.613], [7.008, 8.695, 14.9], [7.373, 6.582, 16.45], [0.065, 0.368, 15.219], [0.362, 6.988, 13.333], [9.547, 6.724, 14.488], [2.112, 5.389, 15.739], [0.373, 2.454, 12.519], [10.405, 1.801, 14.126], [6.153, 8.111, 18.122], [1.713, 3.443, 12.94], [7.714, 4.321, 12.13], [7.285, 10.437, 15.083], [5.705, 7.762, 14.212], [1.017, 4.0, 16.256], [0.25, 6.341, 19.388]]}, "structure_after_r2SCAN": {"cell_angstrom": [10.5, 10.5, 28.0], "elements": "O O O O O Si Si O O O O O O O Si O O Si O O O Si Si Si Si O O Si O O O Si O Si O O O O O O O Si O O O Si O Si O O Si Si O O Si O Si O O Si Si O O O Si O Si O O Si O Si O O O O Hf Hf O Hf Hf O O O O O O O O Hf O O Hf Hf O Hf O Hf Hf O O O Hf O Hf Hf O Hf O Hf O O O O Hf O Hf Hf O Hf O Hf O Hf O O O O O O O O O O O O O O O Hf Hf Hf O O O O O Al Ga O O Al Al O Ga Al O O O O Al Al O O", "tags": "00010000110000011110000101110100111110010010011010111110110100111001111021121221221111122221212221111121122211212212122211121112221211222121211211111111111111111111", "positions_angstrom": [[8.595, 2.858, 5.006], [7.49, 2.323, 7.316], [4.572, 2.184, 7.6], [7.857, 1.999, 11.285], [8.938, 7.068, 8.257], [7.246, 3.088, 5.907], [4.482, 1.883, 6.011], [7.182, 4.684, 6.189], [10.014, 3.765, 11.213], [2.501, 10.073, 10.25], [0.291, 10.341, 7.67], [3.583, 8.041, 5.554], [9.866, 8.601, 5.964], [5.073, 6.066, 6.118], [10.054, 2.414, 5.608], [0.462, 6.054, 11.929], [9.074, 10.321, 15.167], [4.361, 2.005, 9.152], [2.805, 2.094, 9.637], [5.875, 2.416, 5.327], [7.478, 7.368, 6.155], [3.532, 6.531, 6.158], [8.811, 2.454, 8.238], [4.539, 3.453, 15.52], [6.568, 6.095, 6.692], [8.405, 3.603, 9.323], [4.634, 8.548, 9.929], [3.263, 2.936, 12.842], [2.935, 6.519, 7.678], [3.423, 4.987, 9.737], [10.207, 0.818, 5.27], [3.209, 9.513, 6.141], [4.252, 4.008, 12.139], [9.629, 9.063, 11.665], [0.791, 1.34, 11.262], [3.293, 1.472, 12.098], [9.046, 1.147, 9.123], [2.65, 5.409, 5.344], [6.499, 6.269, 8.313], [5.792, 5.632, 10.811], [4.184, 0.282, 5.766], [2.167, 3.931, 5.885], [0.87, 5.471, 9.366], [8.343, 9.506, 7.783], [10.048, 2.59, 7.218], [7.768, 6.672, 9.251], [6.827, 0.95, 13.449], [9.527, 10.202, 8.68], [8.788, 5.874, 10.311], [0.786, 3.398, 5.182], [4.689, 4.487, 10.651], [2.298, 1.081, 10.839], [9.809, 9.304, 10.024], [5.72, 8.05, 12.333], [10.389, 5.366, 10.654], [2.064, 4.099, 7.519], [3.712, 9.691, 9.237], [4.748, 0.44, 9.286], [1.741, 9.798, 5.546], [8.336, 3.466, 10.97], [8.673, 8.107, 6.988], [3.147, 9.31, 7.744], [0.473, 8.769, 12.516], [3.864, 4.928, 16.033], [5.926, 8.742, 10.881], [3.262, 2.797, 5.48], [2.335, 5.307, 8.59], [7.1, 7.793, 10.205], [8.915, 10.399, 12.238], [7.49, 0.631, 12.043], [8.679, 7.801, 12.102], [0.245, 10.005, 6.08], [4.033, 3.291, 22.684], [4.775, 6.654, 18.656], [8.827, 4.064, 14.878], [1.591, 3.29, 22.745], [8.132, 4.671, 18.844], [2.74, 5.039, 22.319], [9.241, 8.539, 20.731], [8.864, 8.256, 15.566], [0.152, 6.789, 21.221], [9.281, 10.294, 22.681], [7.522, 6.693, 19.148], [2.476, 4.127, 18.546], [1.899, 7.048, 14.298], [1.761, 10.553, 14.788], [9.196, 8.362, 17.64], [9.281, 3.294, 22.683], [6.839, 3.292, 22.738], [2.739, 1.539, 22.318], [6.52, 1.542, 20.92], [4.621, 2.746, 16.988], [7.986, 5.041, 22.312], [0.814, 5.053, 18.066], [1.591, 10.288, 22.744], [0.154, 3.291, 21.215], [9.243, 1.548, 20.727], [7.331, 5.08, 15.402], [6.176, 1.542, 18.081], [6.58, 0.893, 16.338], [10.332, 1.725, 16.581], [6.542, 10.21, 11.076], [2.74, 8.538, 22.321], [7.869, 10.742, 18.731], [7.944, 8.779, 19.023], [5.402, 6.792, 21.211], [6.516, 5.042, 20.921], [7.987, 8.54, 22.313], [1.829, 6.645, 17.146], [4.304, 4.535, 18.235], [3.993, 1.542, 20.733], [7.883, 2.714, 18.264], [6.84, 6.792, 22.736], [4.033, 10.294, 22.69], [2.431, 8.85, 15.34], [3.991, 8.545, 20.734], [0.737, 8.442, 18.012], [7.99, 1.542, 22.31], [1.268, 1.54, 20.929], [0.155, 10.289, 21.214], [5.134, 10.464, 19.083], [4.342, 8.73, 18.572], [10.34, 3.325, 19.094], [5.402, 3.291, 21.212], [6.539, 6.328, 13.942], [0.483, 8.709, 16.082], [6.472, 4.98, 17.442], [1.266, 5.042, 20.933], [1.593, 6.789, 22.751], [4.036, 6.792, 22.687], [5.487, 3.269, 19.197], [6.841, 10.292, 22.739], [3.626, 2.742, 14.414], [2.74, 9.116, 17.486], [9.238, 5.047, 20.728], [3.989, 5.045, 20.731], [9.281, 6.791, 22.692], [9.324, 5.128, 17.471], [1.268, 8.536, 20.932], [9.562, 1.511, 18.486], [5.402, 10.292, 21.215], [7.236, 6.355, 12.058], [4.322, 8.31, 15.028], [6.518, 8.542, 20.922], [0.139, 10.238, 19.012], [5.986, 3.746, 14.952], [5.249, 3.12, 9.916], [6.432, 6.763, 17.727], [10.294, 3.266, 15.408], [7.064, 8.983, 14.724], [7.436, 6.944, 16.278], [0.133, 0.639, 15.069], [0.398, 7.167, 13.246], [9.635, 6.906, 14.449], [2.23, 5.737, 15.547], [0.433, 2.609, 12.371], [10.438, 2.05, 13.969], [6.222, 8.551, 17.884], [1.796, 3.577, 12.759], [7.714, 4.419, 12.089], [7.318, 10.725, 14.925], [5.768, 7.977, 14.138], [1.074, 4.382, 16.056], [0.352, 6.79, 19.153]]}, "run_times": ["melt and quench of 2 cells with the learned potential PET-MAD, 64 runs (164 atoms): 2,020 to 6,448 s each on 4 vCPUs (AMD EPYC, Intel Xeon).", "r²SCAN relaxation, 128 runs (164 atoms): 102 to 666 s each on 16 vCPUs (AMD EPYC, Intel Xeon).", "HSE06 single point, 4 runs (164 atoms): 408 to 1,128 s each on 16 vCPUs (AMD EPYC, Intel Xeon)."]}